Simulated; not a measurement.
{"formula": "MgSO4", "space_group": "Pnma", "property": "point defect", "of": {"defect": "O vacancy", "site": ["O", "8d", 0.1249, 0.0674, 0.3367]}, "method": {"name": "HSE06 supercell at one k-point, with the atoms held where r²SCAN left them after a search in PBEsol, and corrected for its size", "program": "VASP 6.6.1, with our DFT code for the band gap and the permittivities, and pydefect 0.10.1 for the correction", "known_error": "Seven anion vacancies' levels were 0.5 eV from measured ones on average."}, "notes": ["The remaining notes are on the crystal's structure and ground state.", "The gap in r²SCAN is typically 20 to 30% too narrow, by our tests."], "caution": "Some of these results are doubtful; see the notes after them.", "structure": {"cell": {"a": 8.611, "b": 6.66, "c": 4.756}, "sites": [["Mg", "4a", 0, 0, 0], ["S", "4c", 0.1788, 0.25, 0.476], ["O", "4c", 0.1244, 0.25, 0.7728], ["O", "4c", 0.3529, 0.25, 0.4613], ["O", "8d", 0.1249, 0.0674, 0.3367]], "relaxed_in": "r²SCAN", "starting_structure": "a measured one from the Crystallography Open Database"}, "values": {"host_band_gap_eV": 7.84, "stable_charges": [2, 0], "further_charges_may_be_stable": true, "transition_levels": [{"charges": "+2/0", "above_valence_band_eV": 2.02, "below_conduction_band_eV": 5.82}]}, "ground_state": {"method": "r²SCAN", "program": "our DFT code", "energy_above_hull_meV_per_atom": 5, "magnetic_order": "none"}, "notes_on_the_results": {"notes": ["Charges from +2 to 0 were calculated, in a supercell of 96 atoms whose images lie 10.9 Å apart. There, at one mean-value k-point, away from Γ, VASP relaxed eight defect structures with PBEsol, and then, with r²SCAN, the best at each charge that the defect held. A relaxation stops, often at its first step in the second functional, once it is predicted to gain under 4 meV more in the first or 8 meV in the second, and that gain is counted. One that runs out of steps may have up to 50 meV left. The size correction (after Kumagai and Oba) uses a static permittivity of 6.6 to 9.5 by axis. Of three sites it is on the one that is lowest at a charge of +2, by 0.63 and 1.38 eV in PBEsol. Its other charges were started only there, and on another site its levels may differ.", "VASP then ran HSE06 on three of the defect's structures and on the perfect cell, with the atoms held. Those are the states that were stable in r²SCAN or might become so, and the hybrid hasn't tested any other charge. The valence-band top is the perfect cell's highest level, moved by r²SCAN's step from its k-point to the true top, and the gap of 7.8 eV is HSE06's by our DFT code.", "As the Fermi level rises through the gap, the defect's charge goes from +2 to 0. (+2/0) lies 2.02 eV above the valence-band top and 5.82 eV below the conduction-band bottom. It takes more than one electron at once (negative U), and there the charge +1 lies 0.32 eV higher. No negative state was found to be stable in the gap.", "Counting from the valence-band top, the study from r²SCAN's energies, in the same gap, has (+2/0) at 1.91 eV.", "At a charge of +2, its nearest S (at first 1.46 Å away) moves about 0.95 Å outwards. At a charge of 0, its nearest S (at first 1.46 Å away) moves about 0.2 Å inwards.", "At a charge of 0, HSE06 leaves a force of 0.9 eV/Å, net of any in the perfect cell, on an atom, so that state might gain up to some tenths of an eV by relaxing.", "No run was made at a negative charge, since the search stops where PBEsol shows no level of the defect's own for more electrons, so such a state isn't ruled out.", "HSE06 often makes so wide a gap too narrow, by a few tenths of an eV or, in the widest, by over 2 eV, so levels may lie further from one edge or both than is given, and one just inside the true gap may be missed.", "The remaining notes are on the crystal's structure and ground state.", "The crystal lies 5 meV per atom above another structure of this formula, a measured one (COD 2300128) in space group Cmcm."]}, "run_times": {"this_property": ["Our DFT code, r²SCAN single point (24 atoms, 36 k-points): 7 s on 4 vCPUs (Intel Xeon).", "Our DFT code, HSE06 single point with band energies (24 atoms, 24 k-points, bands at 2 k-points): 49 s on 16 vCPUs (Intel Xeon).", "Our DFT code, r²SCAN single point with band energies (24 atoms, 90 k-points, bands at 4 k-points): 18 s on 4 vCPUs (Intel Xeon).", "Our DFT code, r²SCAN DFPT Γ-point phonons, permittivity and Born charges with their ground state (24 atoms, 36 k-points, further k-points of its own for the field's response): 1.9 min on 4 vCPUs (Intel Xeon 6975P-C).", "pydefect, finite-size charge corrections, 10 runs: 2 to 4 s each on 4 vCPUs (AMD EPYC), summing to 28 s.", "Its runs, timed or not, include those on the perfect crystal, and the semilocal search for the defect's structures."]}}